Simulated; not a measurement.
{"series": "Crystals of M(tmeda)(acac)2 (tmeda is CN(C)CCN(C)C; acac is CC(=O)C=C(C)[O-])", "what_changes": "the metal M, or the crystal's form", "about": "These values are gathered from the members' own records, and the series may have further members that aren't given here. A pair of members is compared in the methods that have both. The methods disagree on it if two put it in opposite orders, each by more than any stated margin, and it's otherwise too close to tell if one is within that margin. Signs are counted likewise. A percentage is null where the mean size is within the margin. Agreement between methods doesn't show that they're right.", "quantities": [{"quantity": "the static energy of sublimation, in kJ/mol", "methods_and_checks": ["Plane-wave PAW DFT in VASP 6.6.1, at 520 eV, without spin–orbit coupling. rev-vdW-DF2 relaxed the crystal, with its cell and in its starting symmetry unless a mode at Γ proved clearly unstable, and the free molecule. r²SCAN-D4, r²SCAN+rVV10 and, in all but the dearest crystals, PBE0-D4 are single points on those structures. The compound is taken to stay this crystal and to evaporate whole: melting, other crystal forms, the loss of a ligand and decomposition weren't calculated, so a value doesn't show that it can be sublimed. In a check against measurements, rev-vdW-DF2 met our marks for enthalpies and temperatures, but missed our mark for changes between like compounds. They're mostly halides, carbonyls, cyclopentadienyls and β-diketonates, with no amide or alkoxide. Some vibrations, single points and gases' shapes were redone after its first scores. On 69 measured crystals the enthalpy's mean error was 13% in rev-vdW-DF2, 13% in r²SCAN-D4, 19% in r²SCAN+rVV10 and 11% in PBE0-D4, with biases of +8%, +3%, +17% and +3%. Part of that is the measurements', as two of one compound differ by 13% on average, in the 39 that have several. In rev-vdW-DF2 the change between 92 like pairs was off by 14 kJ/mol (81% of its mean size), with the right sign in 40 of the 53 changes of 10 kJ/mol or more. On 29, the kelvins at which a measured pressure is reached were off by 8%, 12%, 8% and 12%, in that order of methods, and the pressures by a mean 1.0, 1.6, 1.0 and 1.7 powers of ten. For the 16 metal-organics, hypothetical packings included, log10 of the calculated pressure over the measured one averaged +1.2, +1.9, +0.1 and +2.4, and 9 M(acac)3's entropies of sublimation were 12 to 20% too high, which r²SCAN+rVV10's high enthalpies offset. Hypothetical packings were off by 24% in 25 enthalpies and 15% in 6 temperatures, in rev-vdW-DF2. The worst temperature, ZrBr4's, was off by -44%."], "members": [{"member": "Ni(tmeda)(acac)2 in Pc, COD 7050790", "rev-vdW-DF2": 121.3, "r²SCAN-D4": 112.1, "r²SCAN+rVV10": 129.1, "PBE0-D4": 104.8}, {"member": "Ru(tmeda)(acac)2 in P-1, COD 7019623", "rev-vdW-DF2": 131.5, "r²SCAN-D4": 121.5, "r²SCAN+rVV10": 139.0, "PBE0-D4": 112.9}, {"member": "Os(tmeda)(acac)2 in P-1, hypothetical, packed as its analogue in COD 7019623", "rev-vdW-DF2": 135.5, "r²SCAN-D4": 124.6, "r²SCAN+rVV10": 142.9, "PBE0-D4": 116.0}], "agreement": {"margin": 2.0, "all methods": {"on_each_member's_sign": {"agree": 3, "disagree": 0}, "on_each_pair's_order": {"agree": 3, "disagree": 0}}, "r²SCAN-D4 against rev-vdW-DF2": {"on_each_member's_sign": {"agree": 3, "disagree": 0}, "on_each_pair's_order": {"agree": 3, "disagree": 0}, "mean_difference": -10.0, "mean_absolute_difference_as_percent_of_the_mean_size": 7.8, "mean_absolute_difference_in_changes_between_members_as_percent_of_their_mean_size": 12.0}, "r²SCAN+rVV10 against rev-vdW-DF2": {"on_each_member's_sign": {"agree": 3, "disagree": 0}, "on_each_pair's_order": {"agree": 3, "disagree": 0}, "mean_difference": 7.57, "mean_absolute_difference_as_percent_of_the_mean_size": 5.8, "mean_absolute_difference_in_changes_between_members_as_percent_of_their_mean_size": 2.8}, "PBE0-D4 against rev-vdW-DF2": {"on_each_member's_sign": {"agree": 3, "disagree": 0}, "on_each_pair's_order": {"agree": 3, "disagree": 0}, "mean_difference": -18.2, "mean_absolute_difference_as_percent_of_the_mean_size": 14.1, "mean_absolute_difference_in_changes_between_members_as_percent_of_their_mean_size": 21.1}}}]}